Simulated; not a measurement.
{"material": "amorphous Be₀.₆La₀.₄O₁.₂ on 4H-SiC", "family": "amorphous insulators on GaN and silicon carbide", "design": {"channel": "4H-SiC", "host": "Be", "guest": "La", "share": 0.4, "nitrogen": 0}, "what": "one periodic stack of amorphous Be₀.₆La₀.₄O₁.₂ and 4H-SiC(0001), with two interfaces", "formula": "Be30La20C120H24O72Si120", "method": "Quenched from the melt with the learned potential PET-MAD, and partly relaxed in r²SCAN with the channel's inner planes held. The barriers use this stack's line-up, HSE06 edges for the channel, and dielectric-dependent PBE0 edges for the vibrating glass. The channel is two mirrored halves, whose backs are capped with hydrogen and face each other across a gap.", "check_against_measurements": {"summary": "Barriers for holes were compared with 18 photoemission values from three groups, mostly of simple oxides on GaN. A change of insulator within one group's values was 0.63 eV off, against 1.03 eV for predicting no change, but among the metal oxides alone it was hardly better than predicting no change. Barriers for electrons failed the same check (1.6 eV off, no better than no change), and oxynitrides, the interface's own dipole and the other properties are unchecked.", "properties": {"barrier for holes": {"bar": "missed, with an error in a change of 0.63 eV, where 0.5 was allowed and predicting no change gives 1.03", "least_change_taken_as_resolved": "0.65 eV"}}, "failed": {"barrier for electrons": "an error in a change of 1.63 eV, against a bar of 0.50 and 1.60 for predicting no change"}}, "known_limit": "Against 12 measured cases on GaN and SiC, ten of this method's conduction edges were within about 0.8 eV, as often high as low. MgO's was about 3 eV too low, and that of an oxide of Al and Ti 1.5 eV too high. So a change in the barrier for electrons between insulators was no better than predicting none.", "caveats": ["By our own rule, a cell is partly crystallised if its cations' strongest Bragg peak is over half a perfect crystal's. Glassy ones have 0.15 to 0.4 of it, and some lie between.", "The hybrid's gaps of these glasses can miss those of real films by about 2 eV either way. Silica's is 9.9 eV against a measured 8.9 (Afanas'ev and Stesmans, 2000), and MgO's barriers on GaN are 2.3 eV for holes and 0.1 for electrons, against a measured 1.2 and 2.8 (Supardan and colleagues, 2019)."], "quench_ps": 13.8, "partly_crystallised": false, "strongest_bragg_peak_of_the_cations": 0.129, "barriers_ev": {"electrons": 1.3, "holes": 1.709}, "r2scan_gap_at_one_k_point_ev": 1.557, "largest_force_left_ev_angstrom": 0.047, "structure_from_learned_potential": {"lattice_angstrom": [[9.228, 5.328, 0.0], [-9.228, 5.328, 0.0], [0.0, 0.0, 44.641]], "sites_fractional": [["Si", 0.9948, 0.4987, 0.6138], ["Si", 0.1655, 0.8363, 0.6149], ["Si", 0.9951, 0.0019, 0.6158], ["Si", 0.1651, 0.3331, 0.6144], ["Si", 0.3284, 0.6601, 0.6136], ["Si", 0.3288, 0.1637, 0.6156], ["Si", 0.4925, 0.4952, 0.6123], ["Si", 0.6624, 0.8252, 0.6158], ["Si", 0.501, 0.0021, 0.612], ["Si", 0.6661, 0.3271, 0.6135], ["Si", 0.8235, 0.6568, 0.6127], ["Si", 0.8305, 0.1631, 0.6123], ["C", 0.164, 0.6671, 0.6009], ["C", 0.3315, 0.9996, 0.5998], ["C", 0.1632, 0.1648, 0.6007], ["C", 0.3288, 0.4966, 0.5984], ["C", 0.4974, 0.8298, 0.601], ["C", 0.4976, 0.3289, 0.6011], ["C", 0.6614, 0.6624, 0.5991], ["C", 0.8279, 0.9942, 0.6003], ["C", 0.6667, 0.1651, 0.598], ["C", 0.8291, 0.4957, 0.5986], ["C", 0.9944, 0.8312, 0.6021], ["C", 0.9983, 0.3324, 0.6002], ["Si", 0.1663, 0.667, 0.5579], ["Si", 0.3327, 0.0001, 0.5576], ["Si", 0.166, 0.1663, 0.5581], ["Si", 0.3323, 0.4993, 0.5569], ["Si", 0.4999, 0.8325, 0.5579], ["Si", 0.4994, 0.3321, 0.5579], ["Si", 0.6658, 0.6664, 0.5572], ["Si", 0.8322, 0.9984, 0.5578], ["Si", 0.6669, 0.1668, 0.5566], ["Si", 0.8325, 0.4991, 0.557], ["Si", 0.9991, 0.8334, 0.5583], ["Si", 0.0, 0.3334, 0.5576], ["C", 0.1667, 0.5, 0.5435], ["C", 0.3333, 0.8333, 0.5435], ["C", 0.1667, 1.0, 0.5435], ["C", 0.3333, 0.3333, 0.5435], ["C", 0.5, 0.6667, 0.5435], ["C", 0.5, 0.1667, 0.5435], ["C", 0.6667, 0.5, 0.5435], ["C", 0.8333, 0.8333, 0.5435], ["C", 0.6667, 1.0, 0.5435], ["C", 0.8333, 0.3333, 0.5435], ["C", 0.0, 0.6667, 0.5435], ["C", 0.0, 0.1667, 0.5435], ["Si", 0.1667, 0.5, 0.5011], ["Si", 0.3333, 0.8333, 0.5011], ["Si", 0.1667, 1.0, 0.5011], ["Si", 0.3333, 0.3333, 0.5011], ["Si", 0.5, 0.6667, 0.5011], ["Si", 0.5, 0.1667, 0.5011], ["Si", 0.6667, 0.5, 0.5011], ["Si", 0.8333, 0.8333, 0.5011], ["Si", 0.6667, 1.0, 0.5011], ["Si", 0.8333, 0.3333, 0.5011], ["Si", 0.0, 0.6667, 0.5011], ["Si", 0.0, 0.1667, 0.5011], ["C", 0.1667, 0.6667, 0.487], ["C", 0.3333, 0.0, 0.487], ["C", 0.1667, 0.1667, 0.487], ["C", 0.3333, 0.5, 0.487], ["C", 0.5, 0.8333, 0.487], ["C", 0.5, 0.3333, 0.487], ["C", 0.6667, 0.6667, 0.487], ["C", 0.8333, 0.0, 0.487], ["C", 0.6667, 0.1667, 0.487], ["C", 0.8333, 0.5, 0.487], ["C", 0.0, 0.8333, 0.487], ["C", 0.0, 0.3333, 0.487], ["Si", 0.1667, 0.6667, 0.4447], ["Si", 0.3333, 0.0, 0.4447], ["Si", 0.1667, 0.1667, 0.4447], ["Si", 0.3333, 0.5, 0.4447], ["Si", 0.5, 0.8333, 0.4447], ["Si", 0.5, 0.3333, 0.4447], ["Si", 0.6667, 0.6667, 0.4447], ["Si", 0.8333, 0.0, 0.4447], ["Si", 0.6667, 0.1667, 0.4447], ["Si", 0.8333, 0.5, 0.4447], ["Si", 0.0, 0.8333, 0.4447], ["Si", 0.0, 0.3333, 0.4447], ["C", 1.0, 0.5, 0.4307], ["C", 0.1667, 0.8333, 0.4307], ["C", 0.0, 0.0, 0.4307], ["C", 0.1667, 0.3333, 0.4307], ["C", 0.3333, 0.6667, 0.4307], ["C", 0.3333, 0.1667, 0.4307], ["C", 0.5, 0.5, 0.4307], ["C", 0.6667, 0.8333, 0.4307], ["C", 0.5, 1.0, 0.4307], ["C", 0.6667, 0.3333, 0.4307], ["C", 0.8333, 0.6667, 0.4307], ["C", 0.8333, 0.1667, 0.4307], ["Si", 1.0, 0.5, 0.3883], ["Si", 0.1667, 0.8333, 0.3883], ["Si", 0.0, 0.0, 0.3883], ["Si", 0.1667, 0.3333, 0.3883], ["Si", 0.3333, 0.6667, 0.3883], ["Si", 0.3333, 0.1667, 0.3883], ["Si", 0.5, 0.5, 0.3883], ["Si", 0.6667, 0.8333, 0.3883], ["Si", 0.5, 1.0, 0.3883], ["Si", 0.6667, 0.3333, 0.3883], ["Si", 0.8333, 0.6667, 0.3883], ["Si", 0.8333, 0.1667, 0.3883], ["C", 0.1667, 0.6667, 0.3741], ["C", 0.3333, 0.0, 0.3741], ["C", 0.1667, 0.1667, 0.3741], ["C", 0.3333, 0.5, 0.3741], ["C", 0.5, 0.8333, 0.3741], ["C", 0.5, 0.3333, 0.3741], ["C", 0.6667, 0.6667, 0.3741], ["C", 0.8333, 0.0, 0.3741], ["C", 0.6667, 0.1667, 0.3741], ["C", 0.8333, 0.5, 0.3741], ["C", 0.0, 0.8333, 0.3741], ["C", 0.0, 0.3333, 0.3741], ["H", 0.1667, 0.6667, 0.3502], ["H", 0.3333, 0.0, 0.3502], ["H", 0.1667, 0.1667, 0.3502], ["H", 0.3333, 0.5, 0.3502], ["H", 0.5, 0.8333, 0.3502], ["H", 0.5, 0.3333, 0.3502], ["H", 0.6667, 0.6667, 0.3502], ["H", 0.8333, 0.0, 0.3502], ["H", 0.6667, 0.1667, 0.3502], ["H", 0.8333, 0.5, 0.3502], ["H", 0.0, 0.8333, 0.3502], ["H", 0.0, 0.3333, 0.3502], ["Si", 0.0024, 0.5027, 0.0012], ["Si", 0.1719, 0.8413, 0.998], ["Si", 0.0026, 0.0028, 0.9982], ["Si", 0.1699, 0.3376, 0.9987], ["Si", 0.3408, 0.6746, 0.0003], ["Si", 0.3408, 0.1767, 0.9988], ["Si", 0.5062, 0.5042, 0.0048], ["Si", 0.6704, 0.8365, 0.0011], ["Si", 0.5041, 0.0014, 0.0003], ["Si", 0.6723, 0.3419, 0.0004], ["Si", 0.8422, 0.6691, 0.9985], ["Si", 0.836, 0.1706, 0.9979], ["C", 0.172, 0.6726, 0.0133], ["C", 0.3382, 0.0065, 0.013], ["C", 0.17, 0.1707, 0.0129], ["C", 0.336, 0.5045, 0.014], ["C", 0.5046, 0.8367, 0.0156], ["C", 0.5042, 0.3369, 0.0155], ["C", 0.6755, 0.6717, 0.014], ["C", 0.8369, 0.0043, 0.0133], ["C", 0.67, 0.1708, 0.0134], ["C", 0.8378, 0.5044, 0.0152], ["C", 0.0045, 0.8379, 0.0133], ["C", 0.003, 0.3351, 0.0135], ["Si", 0.1676, 0.6683, 0.056], ["Si", 0.3337, 0.0011, 0.0558], ["Si", 0.1668, 0.1669, 0.0556], ["Si", 0.3334, 0.5004, 0.0567], ["Si", 0.5006, 0.8341, 0.057], ["Si", 0.5004, 0.3334, 0.0572], ["Si", 0.6686, 0.6674, 0.0566], ["Si", 0.8342, 0.0012, 0.0559], ["Si", 0.6675, 0.1673, 0.0559], ["Si", 0.8341, 0.5009, 0.0567], ["Si", 0.0009, 0.8341, 0.0557], ["Si", 0.0001, 0.3329, 0.056], ["C", 0.1667, 0.5, 0.0704], ["C", 0.3333, 0.8333, 0.0704], ["C", 0.1667, 1.0, 0.0704], ["C", 0.3333, 0.3333, 0.0704], ["C", 0.5, 0.6667, 0.0704], ["C", 0.5, 0.1667, 0.0704], ["C", 0.6667, 0.5, 0.0704], ["C", 0.8333, 0.8333, 0.0704], ["C", 0.6667, 1.0, 0.0704], ["C", 0.8333, 0.3333, 0.0704], ["C", 0.0, 0.6667, 0.0704], ["C", 0.0, 0.1667, 0.0704], ["Si", 0.1667, 0.5, 0.1128], ["Si", 0.3333, 0.8333, 0.1128], ["Si", 0.1667, 1.0, 0.1128], ["Si", 0.3333, 0.3333, 0.1128], ["Si", 0.5, 0.6667, 0.1128], ["Si", 0.5, 0.1667, 0.1128], ["Si", 0.6667, 0.5, 0.1128], ["Si", 0.8333, 0.8333, 0.1128], ["Si", 0.6667, 1.0, 0.1128], ["Si", 0.8333, 0.3333, 0.1128], ["Si", 0.0, 0.6667, 0.1128], ["Si", 0.0, 0.1667, 0.1128], ["C", 0.1667, 0.6667, 0.1269], ["C", 0.3333, 0.0, 0.1269], ["C", 0.1667, 0.1667, 0.1269], ["C", 0.3333, 0.5, 0.1269], ["C", 0.5, 0.8333, 0.1269], ["C", 0.5, 0.3333, 0.1269], ["C", 0.6667, 0.6667, 0.1269], ["C", 0.8333, 0.0, 0.1269], ["C", 0.6667, 0.1667, 0.1269], ["C", 0.8333, 0.5, 0.1269], ["C", 0.0, 0.8333, 0.1269], ["C", 0.0, 0.3333, 0.1269], ["Si", 0.1667, 0.6667, 0.1692], ["Si", 0.3333, 0.0, 0.1692], ["Si", 0.1667, 0.1667, 0.1692], ["Si", 0.3333, 0.5, 0.1692], ["Si", 0.5, 0.8333, 0.1692], ["Si", 0.5, 0.3333, 0.1692], ["Si", 0.6667, 0.6667, 0.1692], ["Si", 0.8333, 0.0, 0.1692], ["Si", 0.6667, 0.1667, 0.1692], ["Si", 0.8333, 0.5, 0.1692], ["Si", 0.0, 0.8333, 0.1692], ["Si", 0.0, 0.3333, 0.1692], ["C", 1.0, 0.5, 0.1832], ["C", 0.1667, 0.8333, 0.1832], ["C", 0.0, 0.0, 0.1832], ["C", 0.1667, 0.3333, 0.1832], ["C", 0.3333, 0.6667, 0.1832], ["C", 0.3333, 0.1667, 0.1832], ["C", 0.5, 0.5, 0.1832], ["C", 0.6667, 0.8333, 0.1832], ["C", 0.5, 1.0, 0.1832], ["C", 0.6667, 0.3333, 0.1832], ["C", 0.8333, 0.6667, 0.1832], ["C", 0.8333, 0.1667, 0.1832], ["Si", 1.0, 0.5, 0.2256], ["Si", 0.1667, 0.8333, 0.2256], ["Si", 0.0, 0.0, 0.2256], ["Si", 0.1667, 0.3333, 0.2256], ["Si", 0.3333, 0.6667, 0.2256], ["Si", 0.3333, 0.1667, 0.2256], ["Si", 0.5, 0.5, 0.2256], ["Si", 0.6667, 0.8333, 0.2256], ["Si", 0.5, 1.0, 0.2256], ["Si", 0.6667, 0.3333, 0.2256], ["Si", 0.8333, 0.6667, 0.2256], ["Si", 0.8333, 0.1667, 0.2256], ["C", 0.1667, 0.6667, 0.2397], ["C", 0.3333, 0.0, 0.2397], ["C", 0.1667, 0.1667, 0.2397], ["C", 0.3333, 0.5, 0.2397], ["C", 0.5, 0.8333, 0.2397], ["C", 0.5, 0.3333, 0.2397], ["C", 0.6667, 0.6667, 0.2397], ["C", 0.8333, 0.0, 0.2397], ["C", 0.6667, 0.1667, 0.2397], ["C", 0.8333, 0.5, 0.2397], ["C", 0.0, 0.8333, 0.2397], ["C", 0.0, 0.3333, 0.2397], ["H", 0.1667, 0.6667, 0.2637], ["H", 0.3333, 0.0, 0.2637], ["H", 0.1667, 0.1667, 0.2637], ["H", 0.3333, 0.5, 0.2637], ["H", 0.5, 0.8333, 0.2637], ["H", 0.5, 0.3333, 0.2637], ["H", 0.6667, 0.6667, 0.2637], ["H", 0.8333, 0.0, 0.2637], ["H", 0.6667, 0.1667, 0.2637], ["H", 0.8333, 0.5, 0.2637], ["H", 0.0, 0.8333, 0.2637], ["H", 0.0, 0.3333, 0.2637], ["La", 0.1339, 0.2516, 0.8542], ["O", 0.4759, 0.4328, 0.8937], ["O", 0.1501, 0.735, 0.7074], ["Be", 0.2661, 0.5711, 0.8723], ["Be", 0.0217, 0.4495, 0.8361], ["Be", 0.68, 0.6001, 0.815], ["O", 0.32, 0.4857, 0.6984], ["O", 0.6495, 0.6358, 0.6966], ["Be", 0.066, 0.6839, 0.7391], ["O", 0.973, 0.5035, 0.6499], ["O", 0.6856, 0.4942, 0.7886], ["O", 0.0769, 0.0163, 0.8415], ["Be", 0.6078, 0.0968, 0.7276], ["Be", 0.4644, 0.5965, 0.715], ["O", 0.5909, 0.4859, 0.845], ["O", 0.6077, 0.6997, 0.8064], ["O", 0.6877, 0.3178, 0.6503], ["Be", 0.3503, 0.8937, 0.7629], ["La", 0.3469, 0.502, 0.7921], ["O", 0.3562, 0.2023, 0.9628], ["O", 0.1748, 0.833, 0.7578], ["La", 0.4186, 0.8903, 0.8238], ["O", 0.6262, 0.1916, 0.8631], ["O", 0.3683, 0.6908, 0.9637], ["Be", 0.9302, 0.1166, 0.6681], ["O", 0.4096, 0.9843, 0.7295], ["O", 0.9958, 0.5062, 0.965], ["Be", 0.5213, 0.8404, 0.9522], ["Be", 0.5155, 0.8388, 0.8833], ["Be", 0.9741, 0.1827, 0.7732], ["O", 0.9075, 0.6887, 0.7429], ["O", 0.9892, 0.0195, 0.6527], ["O", 0.1505, 0.8223, 0.8262], ["La", 0.0259, 0.3772, 0.9218], ["O", 0.1068, 0.4902, 0.8058], ["O", 0.8344, 0.1731, 0.9613], ["Be", 0.8135, 0.474, 0.663], ["Be", 0.7183, 0.1658, 0.771], ["Be", 0.8161, 0.2251, 0.8161], ["O", 0.7993, 0.9201, 0.7068], ["O", 0.38, 0.232, 0.7438], ["O", 0.9995, 0.0031, 0.9617], ["Be", 0.7566, 0.3483, 0.863], ["La", 0.1601, 0.0316, 0.7921], ["Be", 0.444, 0.1321, 0.7512], ["O", 0.8531, 0.3998, 0.8339], ["O", 0.1765, 0.8506, 0.9616], ["O", 0.0913, 0.4666, 0.8663], ["O", 0.8065, 0.1684, 0.8998], ["La", 0.8205, 0.9713, 0.9232], ["O", 0.4826, 0.504, 0.649], ["O", 0.8548, 0.6624, 0.9624], ["O", 0.6303, 0.9432, 0.8614], ["La", 0.809, 0.9068, 0.835], ["La", 0.0372, 0.4546, 0.6984], ["O", 0.7152, 0.0558, 0.7457], ["O", 0.6693, 0.1043, 0.6961], ["Be", 0.4609, 0.1087, 0.8736], ["O", 0.8369, 0.4934, 0.6972], ["O", 0.178, 0.9937, 0.7021], ["O", 0.8879, 0.2652, 0.7821], ["O", 0.5237, 0.0256, 0.6481], ["La", 0.9299, 0.6928, 0.8756], ["La", 0.6337, 0.1922, 0.9299], ["O", 0.3574, 0.0701, 0.8473], ["Be", 0.2185, 0.0096, 0.6678], ["La", 0.393, 0.8431, 0.6834], ["La", 0.1949, 0.0644, 0.9257], ["Be", 0.2254, 0.9012, 0.7238], ["O", 0.6585, 0.7933, 0.6525], ["O", 0.8439, 0.7065, 0.8258], ["O", 0.3035, 0.2753, 0.8099], ["O", 0.6224, 0.2236, 0.7507], ["O", 0.1793, 0.3522, 0.6509], ["O", 0.5388, 0.8471, 0.917], ["Be", 0.7386, 0.1145, 0.867], ["La", 0.6617, 0.4647, 0.7358], ["O", 0.6557, 0.8275, 0.9646], ["La", 0.9302, 0.7798, 0.6944], ["O", 0.3153, 0.1519, 0.6521], ["O", 0.6689, 0.3546, 0.9647], ["O", 0.3227, 0.6399, 0.6503], ["O", 0.1488, 0.8883, 0.8868], ["Be", 0.6749, 0.1547, 0.6633], ["O", 0.1839, 0.3575, 0.9623], ["O", 0.4169, 0.8013, 0.7764], ["O", 0.5075, 0.9796, 0.9638], ["O", 0.4164, 0.0678, 0.906], ["O", 0.9628, 0.1928, 0.6997], ["O", 0.0151, 0.6162, 0.9166], ["O", 0.3585, 0.7502, 0.8699], ["O", 0.2701, 0.5444, 0.9092], ["Be", 0.0397, 0.4118, 0.7731], ["O", 0.7877, 0.6192, 0.6494], ["O", 0.8264, 0.8313, 0.8853], ["O", 0.935, 0.029, 0.7823], ["O", 0.6546, 0.1211, 0.8046], ["O", 0.1195, 0.3152, 0.7598], ["Be", 0.6362, 0.6211, 0.6618], ["La", 0.6544, 0.8219, 0.7587], ["La", 0.5367, 0.2667, 0.8113], ["Be", 0.3277, 0.4929, 0.6629], ["Be", 0.1848, 0.9494, 0.8524], ["La", 0.9655, 0.6318, 0.7951], ["O", 0.4928, 0.5617, 0.7477], ["Be", 0.6114, 0.4466, 0.8786], ["La", 0.2142, 0.2416, 0.7144], ["O", 0.0349, 0.5259, 0.75], ["O", 0.341, 0.5051, 0.8499], ["La", 0.4111, 0.4984, 0.9385], ["O", 0.3887, 0.0439, 0.783], ["O", 0.1736, 0.8609, 0.6515], ["O", 0.7418, 0.4379, 0.8882], ["Be", 0.4616, 0.487, 0.8614], ["Be", 0.6615, 0.7982, 0.6914], ["O", 0.8751, 0.1653, 0.8419], ["Be", 0.7962, 0.0709, 0.7122], ["Be", 0.9512, 0.608, 0.9479], ["O", 0.5191, 0.7656, 0.7098], ["O", 0.0937, 0.1915, 0.904], ["La", 0.2664, 0.7822, 0.9188], ["O", 0.824, 0.1548, 0.6492]]}, "structure_after_r2scan": {"lattice_angstrom": [[9.228, 5.328, 0.0], [-9.228, 5.328, 0.0], [0.0, 0.0, 44.641]], "sites_fractional": [["Si", 0.9937, 0.498, 0.6137], ["Si", 0.1639, 0.835, 0.6148], ["Si", 0.9945, 0.001, 0.6155], ["Si", 0.1639, 0.3324, 0.6142], ["Si", 0.3274, 0.6597, 0.6136], ["Si", 0.3274, 0.1624, 0.6158], ["Si", 0.4912, 0.4942, 0.6122], ["Si", 0.6619, 0.8247, 0.6157], ["Si", 0.5001, 0.001, 0.612], ["Si", 0.6647, 0.3259, 0.6132], ["Si", 0.8225, 0.6557, 0.6127], ["Si", 0.8298, 0.1625, 0.612], ["C", 0.1629, 0.6662, 0.6009], ["C", 0.3306, 0.9987, 0.5998], ["C", 0.1627, 0.1644, 0.6005], ["C", 0.328, 0.4962, 0.5984], ["C", 0.4968, 0.8292, 0.601], ["C", 0.4963, 0.3281, 0.6011], ["C", 0.6606, 0.6616, 0.5991], ["C", 0.8273, 0.9936, 0.6002], ["C", 0.6656, 0.164, 0.5979], ["C", 0.8283, 0.495, 0.5986], ["C", 0.9931, 0.83, 0.602], ["C", 0.9972, 0.3319, 0.6], ["Si", 0.1661, 0.6669, 0.558], ["Si", 0.3326, 0.9999, 0.5577], ["Si", 0.166, 0.1662, 0.5581], ["Si", 0.3322, 0.4992, 0.557], ["Si", 0.4998, 0.8323, 0.558], ["Si", 0.4991, 0.3319, 0.558], ["Si", 0.6656, 0.6662, 0.5572], ["Si", 0.832, 0.9982, 0.5578], ["Si", 0.6668, 0.1666, 0.5566], ["Si", 0.8323, 0.4989, 0.557], ["Si", 0.9987, 0.833, 0.5583], ["Si", 0.9998, 0.3333, 0.5576], ["C", 0.1667, 0.5, 0.5435], ["C", 0.3333, 0.8333, 0.5435], ["C", 0.1667, 1.0, 0.5435], ["C", 0.3333, 0.3333, 0.5435], ["C", 0.5, 0.6667, 0.5435], ["C", 0.5, 0.1667, 0.5435], ["C", 0.6667, 0.5, 0.5435], ["C", 0.8333, 0.8333, 0.5435], ["C", 0.6667, 1.0, 0.5435], ["C", 0.8333, 0.3333, 0.5435], ["C", 0.0, 0.6667, 0.5435], ["C", 0.0, 0.1667, 0.5435], ["Si", 0.1667, 0.5, 0.5011], ["Si", 0.3333, 0.8333, 0.5011], ["Si", 0.1667, 1.0, 0.5011], ["Si", 0.3333, 0.3333, 0.5011], ["Si", 0.5, 0.6667, 0.5011], ["Si", 0.5, 0.1667, 0.5011], ["Si", 0.6667, 0.5, 0.5011], ["Si", 0.8333, 0.8333, 0.5011], ["Si", 0.6667, 1.0, 0.5011], ["Si", 0.8333, 0.3333, 0.5011], ["Si", 0.0, 0.6667, 0.5011], ["Si", 0.0, 0.1667, 0.5011], ["C", 0.1667, 0.6667, 0.487], ["C", 0.3333, 0.0, 0.487], ["C", 0.1667, 0.1667, 0.487], ["C", 0.3333, 0.5, 0.487], ["C", 0.5, 0.8333, 0.487], ["C", 0.5, 0.3333, 0.487], ["C", 0.6667, 0.6667, 0.487], ["C", 0.8333, 0.0, 0.487], ["C", 0.6667, 0.1667, 0.487], ["C", 0.8333, 0.5, 0.487], ["C", 0.0, 0.8333, 0.487], ["C", 0.0, 0.3333, 0.487], ["Si", 0.1667, 0.6667, 0.4447], ["Si", 0.3333, 0.0, 0.4447], ["Si", 0.1667, 0.1667, 0.4447], ["Si", 0.3333, 0.5, 0.4447], ["Si", 0.5, 0.8333, 0.4447], ["Si", 0.5, 0.3333, 0.4447], ["Si", 0.6667, 0.6667, 0.4447], ["Si", 0.8333, 0.0, 0.4447], ["Si", 0.6667, 0.1667, 0.4447], ["Si", 0.8333, 0.5, 0.4447], ["Si", 0.0, 0.8333, 0.4447], ["Si", 0.0, 0.3333, 0.4447], ["C", 1.0, 0.5, 0.4307], ["C", 0.1667, 0.8333, 0.4307], ["C", 0.0, 0.0, 0.4307], ["C", 0.1667, 0.3333, 0.4307], ["C", 0.3333, 0.6667, 0.4307], ["C", 0.3333, 0.1667, 0.4307], ["C", 0.5, 0.5, 0.4307], ["C", 0.6667, 0.8333, 0.4307], ["C", 0.5, 1.0, 0.4307], ["C", 0.6667, 0.3333, 0.4307], ["C", 0.8333, 0.6667, 0.4307], ["C", 0.8333, 0.1667, 0.4307], ["Si", 1.0, 0.5, 0.3883], ["Si", 0.1667, 0.8333, 0.3883], ["Si", 0.0, 0.0, 0.3883], ["Si", 0.1667, 0.3333, 0.3883], ["Si", 0.3333, 0.6667, 0.3883], ["Si", 0.3333, 0.1667, 0.3883], ["Si", 0.5, 0.5, 0.3883], ["Si", 0.6667, 0.8333, 0.3883], ["Si", 0.5, 1.0, 0.3883], ["Si", 0.6667, 0.3333, 0.3883], ["Si", 0.8333, 0.6667, 0.3883], ["Si", 0.8333, 0.1667, 0.3883], ["C", 0.1667, 0.6667, 0.3741], ["C", 0.3333, 0.0, 0.3741], ["C", 0.1667, 0.1667, 0.3741], ["C", 0.3333, 0.5, 0.3741], ["C", 0.5, 0.8333, 0.3741], ["C", 0.5, 0.3333, 0.3741], ["C", 0.6667, 0.6667, 0.3741], ["C", 0.8333, 0.0, 0.3741], ["C", 0.6667, 0.1667, 0.3741], ["C", 0.8333, 0.5, 0.3741], ["C", 0.0, 0.8333, 0.3741], ["C", 0.0, 0.3333, 0.3741], ["H", 0.1667, 0.6667, 0.3502], ["H", 0.3333, 0.0, 0.3502], ["H", 0.1667, 0.1667, 0.3502], ["H", 0.3333, 0.5, 0.3502], ["H", 0.5, 0.8333, 0.3502], ["H", 0.5, 0.3333, 0.3502], ["H", 0.6667, 0.6667, 0.3502], ["H", 0.8333, 0.0, 0.3502], ["H", 0.6667, 0.1667, 0.3502], ["H", 0.8333, 0.5, 0.3502], ["H", 0.0, 0.8333, 0.3502], ["H", 0.0, 0.3333, 0.3502], ["Si", 0.0023, 0.5016, 0.0011], ["Si", 0.1708, 0.8401, 0.998], ["Si", 0.0009, 0.001, 0.9982], ["Si", 0.169, 0.3352, 0.9984], ["Si", 0.3389, 0.6755, 0.0005], ["Si", 0.3385, 0.1728, 0.9989], ["Si", 0.5053, 0.5022, 0.0097], ["Si", 0.6687, 0.8358, 0.0009], ["Si", 0.5038, 0.0009, 0.0001], ["Si", 0.6732, 0.3414, 0.0003], ["Si", 0.8434, 0.6677, 0.9984], ["Si", 0.8357, 0.17, 0.9978], ["C", 0.1707, 0.6713, 0.0135], ["C", 0.3379, 0.0048, 0.0131], ["C", 0.1691, 0.169, 0.0128], ["C", 0.3368, 0.504, 0.0135], ["C", 0.5039, 0.8362, 0.0156], ["C", 0.5033, 0.3351, 0.0154], ["C", 0.6742, 0.6697, 0.0134], ["C", 0.8356, 0.0028, 0.0132], ["C", 0.6696, 0.1703, 0.0133], ["C", 0.8378, 0.5033, 0.0153], ["C", 0.0035, 0.8368, 0.0134], ["C", 0.0036, 0.3345, 0.0134], ["Si", 0.1674, 0.6684, 0.0559], ["Si", 0.3334, 0.0005, 0.0556], ["Si", 0.166, 0.1661, 0.0555], ["Si", 0.3327, 0.5002, 0.0572], ["Si", 0.5005, 0.8346, 0.0569], ["Si", 0.5002, 0.3324, 0.0576], ["Si", 0.6691, 0.6677, 0.0572], ["Si", 0.8338, 0.0012, 0.0557], ["Si", 0.6677, 0.1672, 0.0557], ["Si", 0.8346, 0.5007, 0.0566], ["Si", 0.0011, 0.8338, 0.0556], ["Si", 0.9998, 0.3323, 0.0558], ["C", 0.1667, 0.5, 0.0704], ["C", 0.3333, 0.8333, 0.0704], ["C", 0.1667, 1.0, 0.0704], ["C", 0.3333, 0.3333, 0.0704], ["C", 0.5, 0.6667, 0.0704], ["C", 0.5, 0.1667, 0.0704], ["C", 0.6667, 0.5, 0.0704], ["C", 0.8333, 0.8333, 0.0704], ["C", 0.6667, 1.0, 0.0704], ["C", 0.8333, 0.3333, 0.0704], ["C", 0.0, 0.6667, 0.0704], ["C", 0.0, 0.1667, 0.0704], ["Si", 0.1667, 0.5, 0.1128], ["Si", 0.3333, 0.8333, 0.1128], ["Si", 0.1667, 1.0, 0.1128], ["Si", 0.3333, 0.3333, 0.1128], ["Si", 0.5, 0.6667, 0.1128], ["Si", 0.5, 0.1667, 0.1128], ["Si", 0.6667, 0.5, 0.1128], ["Si", 0.8333, 0.8333, 0.1128], ["Si", 0.6667, 1.0, 0.1128], ["Si", 0.8333, 0.3333, 0.1128], ["Si", 0.0, 0.6667, 0.1128], ["Si", 0.0, 0.1667, 0.1128], ["C", 0.1667, 0.6667, 0.1269], ["C", 0.3333, 0.0, 0.1269], ["C", 0.1667, 0.1667, 0.1269], ["C", 0.3333, 0.5, 0.1269], ["C", 0.5, 0.8333, 0.1269], ["C", 0.5, 0.3333, 0.1269], ["C", 0.6667, 0.6667, 0.1269], ["C", 0.8333, 0.0, 0.1269], ["C", 0.6667, 0.1667, 0.1269], ["C", 0.8333, 0.5, 0.1269], ["C", 0.0, 0.8333, 0.1269], ["C", 0.0, 0.3333, 0.1269], ["Si", 0.1667, 0.6667, 0.1692], ["Si", 0.3333, 0.0, 0.1692], ["Si", 0.1667, 0.1667, 0.1692], ["Si", 0.3333, 0.5, 0.1692], ["Si", 0.5, 0.8333, 0.1692], ["Si", 0.5, 0.3333, 0.1692], ["Si", 0.6667, 0.6667, 0.1692], ["Si", 0.8333, 0.0, 0.1692], ["Si", 0.6667, 0.1667, 0.1692], ["Si", 0.8333, 0.5, 0.1692], ["Si", 0.0, 0.8333, 0.1692], ["Si", 0.0, 0.3333, 0.1692], ["C", 1.0, 0.5, 0.1832], ["C", 0.1667, 0.8333, 0.1832], ["C", 0.0, 0.0, 0.1832], ["C", 0.1667, 0.3333, 0.1832], ["C", 0.3333, 0.6667, 0.1832], ["C", 0.3333, 0.1667, 0.1832], ["C", 0.5, 0.5, 0.1832], ["C", 0.6667, 0.8333, 0.1832], ["C", 0.5, 1.0, 0.1832], ["C", 0.6667, 0.3333, 0.1832], ["C", 0.8333, 0.6667, 0.1832], ["C", 0.8333, 0.1667, 0.1832], ["Si", 1.0, 0.5, 0.2256], ["Si", 0.1667, 0.8333, 0.2256], ["Si", 0.0, 0.0, 0.2256], ["Si", 0.1667, 0.3333, 0.2256], ["Si", 0.3333, 0.6667, 0.2256], ["Si", 0.3333, 0.1667, 0.2256], ["Si", 0.5, 0.5, 0.2256], ["Si", 0.6667, 0.8333, 0.2256], ["Si", 0.5, 1.0, 0.2256], ["Si", 0.6667, 0.3333, 0.2256], ["Si", 0.8333, 0.6667, 0.2256], ["Si", 0.8333, 0.1667, 0.2256], ["C", 0.1667, 0.6667, 0.2397], ["C", 0.3333, 0.0, 0.2397], ["C", 0.1667, 0.1667, 0.2397], ["C", 0.3333, 0.5, 0.2397], ["C", 0.5, 0.8333, 0.2397], ["C", 0.5, 0.3333, 0.2397], ["C", 0.6667, 0.6667, 0.2397], ["C", 0.8333, 0.0, 0.2397], ["C", 0.6667, 0.1667, 0.2397], ["C", 0.8333, 0.5, 0.2397], ["C", 0.0, 0.8333, 0.2397], ["C", 0.0, 0.3333, 0.2397], ["H", 0.1667, 0.6667, 0.2637], ["H", 0.3333, 0.0, 0.2637], ["H", 0.1667, 0.1667, 0.2637], ["H", 0.3333, 0.5, 0.2637], ["H", 0.5, 0.8333, 0.2637], ["H", 0.5, 0.3333, 0.2637], ["H", 0.6667, 0.6667, 0.2637], ["H", 0.8333, 0.0, 0.2637], ["H", 0.6667, 0.1667, 0.2637], ["H", 0.8333, 0.5, 0.2637], ["H", 0.0, 0.8333, 0.2637], ["H", 0.0, 0.3333, 0.2637], ["La", 0.1243, 0.2431, 0.8538], ["O", 0.4732, 0.4335, 0.894], ["O", 0.1426, 0.7302, 0.7075], ["Be", 0.2586, 0.5619, 0.8719], ["Be", 0.0165, 0.4438, 0.8362], ["Be", 0.6712, 0.5931, 0.8149], ["O", 0.3164, 0.4841, 0.698], ["O", 0.6428, 0.6317, 0.6964], ["Be", 0.0609, 0.6779, 0.7392], ["O", 0.971, 0.5027, 0.6499], ["O", 0.6734, 0.4867, 0.7885], ["O", 0.0702, 0.0073, 0.8419], ["Be", 0.6184, 0.104, 0.7273], ["Be", 0.4616, 0.5954, 0.7143], ["O", 0.5832, 0.4794, 0.845], ["O", 0.5985, 0.6942, 0.8065], ["O", 0.6864, 0.3153, 0.6499], ["Be", 0.3433, 0.8926, 0.7625], ["La", 0.3419, 0.4907, 0.7916], ["O", 0.3571, 0.1973, 0.963], ["O", 0.167, 0.8279, 0.758], ["La", 0.4082, 0.8801, 0.8237], ["O", 0.6214, 0.1865, 0.8628], ["O", 0.3629, 0.6916, 0.9639], ["Be", 0.9326, 0.118, 0.6671], ["O", 0.3989, 0.9798, 0.7292], ["O", 0.9963, 0.5049, 0.965], ["Be", 0.5171, 0.8376, 0.9522], ["Be", 0.5075, 0.828, 0.8832], ["Be", 0.9645, 0.1741, 0.7732], ["O", 0.9007, 0.6788, 0.7433], ["O", 0.9895, 0.0183, 0.6525], ["O", 0.1423, 0.8124, 0.8268], ["La", 0.0199, 0.3681, 0.9223], ["O", 0.1036, 0.482, 0.806], ["O", 0.8341, 0.1728, 0.9612], ["Be", 0.8107, 0.4708, 0.6628], ["Be", 0.7155, 0.1622, 0.7713], ["Be", 0.8094, 0.2175, 0.8163], ["O", 0.7951, 0.9141, 0.7074], ["O", 0.3853, 0.2359, 0.7418], ["O", 0.996, 1.0, 0.9617], ["Be", 0.7515, 0.3437, 0.8628], ["La", 0.15, 0.0217, 0.7924], ["Be", 0.4401, 0.1289, 0.75], ["O", 0.848, 0.3952, 0.8337], ["O", 0.1751, 0.8498, 0.9617], ["O", 0.0839, 0.4586, 0.8667], ["O", 0.7973, 0.1623, 0.9002], ["La", 0.8146, 0.9665, 0.923], ["O", 0.48, 0.5027, 0.649], ["O", 0.8552, 0.6615, 0.9624], ["O", 0.6219, 0.936, 0.8618], ["La", 0.7994, 0.8983, 0.8349], ["La", 0.0323, 0.4512, 0.6981], ["O", 0.7205, 0.059, 0.7453], ["O", 0.6706, 0.1049, 0.6957], ["Be", 0.4568, 0.1022, 0.8733], ["O", 0.8305, 0.4871, 0.6971], ["O", 0.1699, 0.989, 0.7021], ["O", 0.8834, 0.2614, 0.7828], ["O", 0.5239, 0.0238, 0.6481], ["La", 0.9266, 0.6891, 0.8749], ["La", 0.6281, 0.1933, 0.9297], ["O", 0.3518, 0.0611, 0.8473], ["Be", 0.2092, 0.0064, 0.6674], ["La", 0.3885, 0.8448, 0.6832], ["La", 0.1914, 0.0626, 0.9264], ["Be", 0.2177, 0.8968, 0.7237], ["O", 0.6595, 0.792, 0.6525], ["O", 0.8354, 0.6994, 0.8253], ["O", 0.298, 0.2652, 0.8095], ["O", 0.6201, 0.2192, 0.7507], ["O", 0.1764, 0.3512, 0.6507], ["O", 0.5293, 0.8311, 0.9171], ["Be", 0.73, 0.1073, 0.8672], ["La", 0.6523, 0.459, 0.7355], ["O", 0.6496, 0.8203, 0.9645], ["La", 0.9246, 0.7721, 0.6944], ["O", 0.3118, 0.1494, 0.6523], ["O", 0.669, 0.357, 0.9648], ["O", 0.3223, 0.6407, 0.6504], ["O", 0.1443, 0.8851, 0.8873], ["Be", 0.6746, 0.1534, 0.6628], ["O", 0.1876, 0.3582, 0.9621], ["O", 0.4118, 0.8016, 0.7758], ["O", 0.5093, 0.9795, 0.9635], ["O", 0.413, 0.0637, 0.9059], ["O", 0.9613, 0.1878, 0.6993], ["O", 0.0103, 0.6106, 0.9162], ["O", 0.3508, 0.7405, 0.8699], ["O", 0.2653, 0.5354, 0.9089], ["Be", 0.0367, 0.4054, 0.7731], ["O", 0.7847, 0.6161, 0.6494], ["O", 0.816, 0.8212, 0.8858], ["O", 0.9243, 0.0208, 0.7835], ["O", 0.6488, 0.1115, 0.8044], ["O", 0.1117, 0.3047, 0.7599], ["Be", 0.6338, 0.6195, 0.6615], ["La", 0.6424, 0.8184, 0.7586], ["La", 0.5303, 0.2585, 0.8112], ["Be", 0.3245, 0.4923, 0.6625], ["Be", 0.1795, 0.9431, 0.8526], ["La", 0.9565, 0.6216, 0.7947], ["O", 0.4868, 0.5605, 0.7472], ["Be", 0.6076, 0.4451, 0.8785], ["La", 0.2139, 0.24, 0.7131], ["O", 0.0329, 0.5202, 0.7501], ["O", 0.3321, 0.4948, 0.8499], ["La", 0.4147, 0.514, 0.9375], ["O", 0.3818, 0.0423, 0.7823], ["O", 0.1701, 0.8584, 0.6516], ["O", 0.7358, 0.4327, 0.8882], ["Be", 0.4546, 0.4806, 0.8614], ["Be", 0.6577, 0.796, 0.6912], ["O", 0.8669, 0.1589, 0.8424], ["Be", 0.7979, 0.067, 0.7118], ["Be", 0.948, 0.6031, 0.9478], ["O", 0.5141, 0.7639, 0.7089], ["O", 0.0808, 0.1795, 0.9037], ["La", 0.2602, 0.7786, 0.9185], ["O", 0.8244, 0.1547, 0.649]]}, "definitions": "The barrier for holes is the channel's valence edge less the insulator's, and that for electrons is the insulator's conduction edge less the channel's. By our own rule, the glass's valence edge passes over one filled level for every 20 anions, which in oxides usually puts it 0.2 to 0.7 eV under the highest, and with nitrogen can put it further. Its conduction edge passes over up to as many empty levels that are spread over fewer than ten atoms.", "run_times": ["r²SCAN and HSE06 on the channel's crystal (8 atoms): 8 s on 16 vCPUs (Intel Xeon).", "melt, quench and vibrations of the glass with PET-MAD, 6 runs (121 atoms): 1,888 to 3,531 s each on 4 vCPUs (AMD EPYC, Intel Xeon).", "r²SCAN relaxation of the glass in the DFT code, 6 runs (121 atoms): 125 to 384 s each on 16 vCPUs (AMD EPYC, Intel Xeon).", "levels of the glass in the DFT code, once with HSE06 and twice with dielectric-dependent PBE0, 6 runs (121 atoms): 211 to 753 s each on 16 vCPUs (AMD EPYC, Intel Xeon).", "melt and quench of the insulator on the channel with PET-MAD, 10 runs (290 atoms): 890 to 1,743 s each on 16 vCPUs (AMD EPYC, Intel Xeon).", "r²SCAN relaxation of the stack in the DFT code, 10 runs (386 atoms): 164 to 440 s each on 16 vCPUs (AMD EPYC, Intel Xeon)."]}